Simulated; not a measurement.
{"formula": "Ag3VTe4", "space_group": "P-43m", "property": "phonon spectrum", "method": {"name": "harmonic phonons by finite displacements in r²SCAN+rVV10", "program": "The DFT code for the forces and phonopy 4.13 for the interpolation, with our own scripts for the force constants and sums", "known_error": "In our tests of r²SCAN on insulators without moments, the highest optical frequency at Γ, without any longitudinal shift, was typically 1.3% from the measured one (91 crystals) and the entropy at 298 K 1.2% (62), with nine in ten within about 6 and 4%, but one soft polar mode was 30% too low."}, "notes": ["The force constants are from frozen waves at 4 distinct wavevectors, on a superlattice that is at least 12 Å across.", "The LO–TO splitting is from Born charges and ε∞ found by perturbation theory with r²SCAN.", "The optical frequencies at Γ are without the shift of the longitudinal modes.", "The sums over the modes are given whether or not the crystal survives to each temperature, and leave out anharmonicity and thermal expansion.", "An instability between the calculated wavevectors could be missed, as could a weak one to a uniform strain.", "The Debye temperature is that of a Debye spectrum with the same mean frequency, and can lie far from the usual one, which rests on the sound waves.", "The dispersion's lines are in the reciprocal axes of the conventional cell, and run from Γ up to the wave that doubles the primitive cell. A point with * is interpolated, which is least sure for the lowest branches, and can make a real mode imaginary. At ζ = 0 the longitudinal modes have their shift for that direction.", "The values leave out spin–orbit coupling.", "The remaining notes are on the crystal's structure and ground state.", "r²SCAN+rVV10 puts Cu's and Ag's filled d levels too high, so such a compound's gap is typically 0.6 to 1.1 eV too narrow, and can close."], "values": {"has_imaginary_modes": false, "highest_frequency_cm-1": 266, "optical_frequencies_at_gamma_cm-1": [31, 31, 31, 73, 73, 73, 126, 126, 126, 142, 142, 147, 160, 160, 160, 164, 164, 164, 258, 258, 258], "highest_longitudinal_frequency_at_gamma_cm-1": 259, "frequencies_at_zone_boundary_cm-1": {"X": [14, 14, 36, 36, 38, 46, 73, 73, 75, 116, 124, 124, 139, 144, 146, 158, 158, 160, 165, 165, 167, 256, 260, 260], "M": [16, 31, 36, 36, 49, 49, 56, 73, 87, 115, 115, 125, 139, 148, 148, 157, 160, 160, 165, 166, 166, 259, 259, 265], "R": [21, 21, 21, 51, 51, 51, 55, 55, 100, 116, 116, 116, 151, 151, 151, 159, 159, 159, 164, 164, 164, 266, 266, 266]}, "dispersion_cm-1": {"(ζ, 0, 0)": {"ζ = 0": [0, 0, 0, 31, 31, 31, 73, 73, 76, 126, 126, 126, 142, 142, 147, 160, 160, 160, 164, 164, 164, 258, 258, 259], "ζ = 1/8*": [7, 7, 16, 32, 32, 32, 73, 73, 77, 124, 126, 126, 141, 142, 147, 159, 159, 160, 164, 164, 164, 258, 258, 258], "ζ = 1/4*": [11, 11, 31, 33, 33, 35, 73, 73, 77, 121, 125, 125, 140, 144, 146, 159, 159, 160, 165, 165, 166, 257, 259, 259], "ζ = 3/8*": [13, 13, 35, 35, 37, 42, 73, 73, 76, 118, 124, 124, 139, 144, 146, 158, 158, 160, 165, 165, 167, 256, 259, 259], "ζ = 1/2": [14, 14, 36, 36, 38, 46, 73, 73, 75, 116, 124, 124, 139, 144, 146, 158, 158, 160, 165, 165, 167, 256, 260, 260]}, "(ζ, ζ, 0)": {"ζ = 0": [0, 0, 0, 31, 31, 31, 73, 73, 76, 126, 126, 126, 142, 142, 147, 160, 160, 160, 164, 164, 164, 258, 258, 259], "ζ = 1/8*": [10, 13, 20, 32, 32, 34, 72, 73, 77, 123, 125, 126, 142, 143, 147, 159, 159, 160, 164, 164, 165, 258, 258, 259], "ζ = 1/4*": [19, 23, 31, 33, 36, 40, 69, 73, 80, 118, 121, 125, 141, 145, 146, 158, 159, 160, 165, 165, 166, 258, 258, 261], "ζ = 3/8*": [21, 27, 35, 37, 42, 47, 63, 73, 85, 116, 117, 125, 140, 147, 147, 158, 160, 160, 165, 166, 166, 259, 259, 264], "ζ = 1/2": [16, 31, 36, 36, 49, 49, 56, 73, 87, 115, 115, 125, 139, 148, 148, 157, 160, 160, 165, 166, 166, 259, 259, 265]}, "(ζ, ζ, ζ)": {"ζ = 0": [0, 0, 0, 31, 31, 31, 73, 73, 76, 126, 126, 126, 142, 142, 147, 160, 160, 160, 164, 164, 164, 258, 258, 259], "ζ = 1/8*": [14, 14, 25, 31, 34, 34, 72, 72, 78, 123, 123, 126, 143, 143, 146, 159, 159, 159, 165, 165, 165, 258, 258, 259], "ζ = 1/4*": [24, 24, 29, 39, 39, 41, 69, 69, 85, 118, 118, 124, 145, 145, 146, 159, 159, 159, 165, 165, 166, 260, 260, 260], "ζ = 3/8*": [24, 25, 25, 44, 44, 49, 62, 62, 95, 116, 116, 120, 148, 149, 149, 159, 159, 159, 165, 165, 166, 264, 264, 264], "ζ = 1/2": [21, 21, 21, 51, 51, 51, 55, 55, 100, 116, 116, 116, 151, 151, 151, 159, 159, 159, 164, 164, 164, 266, 266, 266]}}, "density_of_states": {"bin_width_cm-1": 20, "percent_of_modes": [3, 16, 7, 9, 3, 6, 6, 24, 13, 0, 0, 0, 7, 6]}, "mean_frequency_cm-1": 124, "mean_frequency_by_element_cm-1": {"Ag": 100, "V": 234, "Te": 113}, "debye_temperature_of_the_mean_frequency_K": 237, "widest_gap_cm-1": 89, "branch_groups": [{"branches": 9, "range_cm-1": [0, 100], "kinetic_energy_percent": {"Te": 51, "Ag": 47}}, {"branches": 3, "range_cm-1": [115, 126], "kinetic_energy_percent": {"Ag": 53, "Te": 40}}, {"branches": 3, "range_cm-1": [139, 151], "kinetic_energy_percent": {"Te": 80, "Ag": 18}}, {"branches": 6, "range_cm-1": [157, 167], "kinetic_energy_percent": {"Te": 56, "Ag": 44}}, {"branches": 3, "range_cm-1": [256, 266], "kinetic_energy_percent": {"V": 84, "Te": 14}}], "zero_point_energy_meV_per_atom": 23.0, "vibrational_free_energy_meV_per_atom": {"50 K": 21, "100 K": 13, "200 K": -16, "298 K": -57, "600 K": -225, "1000 K": -507}, "vibrational_entropy_J_per_K_mol_atoms": {"50 K": 9.6, "100 K": 20.2, "200 K": 34.8, "298 K": 44.2, "600 K": 61.3, "1000 K": 74.0}, "isochoric_heat_capacity_J_per_K_mol_atoms": {"50 K": 11.5, "100 K": 18.7, "200 K": 23.0, "298 K": 24.0, "600 K": 24.7, "1000 K": 24.9}, "isochoric_specific_heat_at_298_K_J_per_g_K": 0.217, "mean_on_site_force_constant_N_per_m": {"Ag": 83, "V": 176, "Te": 124}, "rms_displacement_along_one_axis_at_298_K_Å": {"Ag": 0.179, "V": 0.125, "Te": 0.156}, "rms_displacement_along_one_axis_at_0_K_Å": {"Ag": 0.051, "V": 0.045, "Te": 0.044}}, "structure": {"cell": {"a": 6.316}, "sites": [["Ag", "3c", 0, 0.5, 0.5], ["V", "1b", 0.5, 0.5, 0.5], ["Te", "4e", 0.2602, 0.2602, 0.2602]], "relaxed_in": "r²SCAN+rVV10", "starting_structure": "a calculated one, made by putting other elements into a structure from the Materials Project or the Crystallography Open Database and relaxing it with the learned potential PET-OMat"}, "ground_state": {"method": "r²SCAN+rVV10", "program": "dft", "energy_above_hull_meV_per_atom": 105, "magnetic_order": "none"}, "notes_on_the_results": {"notes": ["The zone's boundary is listed only where a wave doubles the cell. The softest mode there has 56% of its kinetic energy on Te and 40% on Ag, and moves the atoms mostly across the wavevector. Ag moves furthest."]}, "run_times": {"this_property": ["r²SCAN+rVV10 single point (8 atoms, 256 k-points): 15 s on 4 vCPUs (AMD EPYC).", "r²SCAN+rVV10 single point, 15 runs: from 15 s (8 atoms, 256 k-points) to 67 s (16 atoms, 128 k-points) on 16 vCPUs (AMD EPYC), summing to 9.7 min.", "r²SCAN DFPT permittivity and Born charges with their ground state (8 atoms, 5×5×5 k-mesh, further k-points of its own for the field's response): 22 s on 16 vCPUs (AMD EPYC).", "phonopy, phonon spectrum and thermal properties from given force constants (8 atoms): 2 s on 4 vCPUs (AMD EPYC).", "phonopy, phonon density of states from given force constants (8 atoms): 2 s on 4 vCPUs (AMD EPYC).", "phonopy, phonon dispersion from given force constants (8 atoms): 2 s on 4 vCPUs (AMD EPYC).", "Together these used 2.7 vCPU-hours."]}}